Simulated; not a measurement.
{"formula": "Cu3VTe2S2", "space_group": "Cmm2", "property": "lattice thermal conductivity", "of": {"temperature_K": 600}, "method": {"name": "the phonons' Boltzmann equation with three-phonon, four-phonon and isotope scattering, and wave-like tunnelling between branches, on forces from r²SCAN", "program": "The DFT code, phono3py 4.13 and FourPhonon 1.3, with our own scripts for the force constants", "known_error": "In our test of r²SCAN near 300 K on 7 crystals with such strongly damped phonons, it was typically a factor of 1.4 from the measured value, and mostly too low."}, "notes": ["Te and S are ordered here on sites with like surroundings, over which a real sample may mix them at random. The conductivity is the ordered model's. Scattering by disorder is left out, so the disordered alloy's may be several times lower, above all where it mixes unlike masses.", "The conductivity is a mean over directions, for the perfect lattice as it is at 0 K, whether or not that survives to this temperature.", "The force constants were fitted to the forces in 178 randomly displaced supercells, with Born charges found by perturbation theory with r²SCAN.", "The strongest bonds set the cubic forces' share, which says little of a loosely held atom.", "The carriers' medians are weighted by the heat that each mode carries, and that of the free path needn't be the product of the other two. These medians follow whichever modes still carry the heat, so more scattering can raise them.", "Branches are counted from the lowest at each wavevector.", "The phonons' mesh has 1,386 wavevectors, and a listed mode's share of the heat is that of all its equivalent wavevectors together. The modes nearest Γ also stand for the longer waves that the mesh misses, so their shares, and those of the lowest frequencies, depend on the mesh. The four-phonon rates are sampled at random, so the lifetime and share of a mode that is scattered mostly that way can be far off.", "Tunnelling between branches is in the conductivity, and is left out of the shares of the heat and of the medians.", "An element's sites are numbered in the order in which the structure lists them.", "Wavevectors q are in the reciprocal axes of the conventional cell.", "The values leave out spin–orbit coupling.", "The remaining notes are on the crystal's structure and ground state.", "r²SCAN puts Cu's and Ag's filled d levels too high, so such a compound's gap is typically 0.6 to 1.1 eV too narrow, and can close."], "caution": "Some of these results are doubtful; see the notes after them.", "structure": {"cell": {"a": 7.799, "b": 8.202, "c": 5.62}, "sites": [["Cu", "2a", 0, 0, 0], ["Cu", "4c", 0.25, 0.25, 0.4624], ["V", "2a", 0, 0, 0.4808], ["Te", "4d", 0.2679, 0, 0.7401], ["S", "4e", 0, 0.2193, 0.2539]], "relaxed_in": "r²SCAN", "starting_structure": "a calculated one, made by putting other elements into a structure from the Materials Project or the Crystallography Open Database and relaxing it with the learned potential PET-OMat"}, "values": {"conductivity_W_per_m_K": 3.5, "conductivity_by_axis_W_per_m_K": {"a": 3.8, "b": 3.4, "c": 3.3}, "isotopically_pure_conductivity_W_per_m_K": 3.5, "conductivity_in_100_nm_grains_W_per_m_K": 2.1, "conductivity_by_axis_within_one_100_nm_grain_W_per_m_K": {"a": 2.4, "b": 2.1, "c": 1.9}, "frequency_below_which_heat_is_carried_in_100_nm_grains_cm-1": {"50%": 45, "90%": 73}, "percent_of_heat_by_the_lowest_three_branches_in_100_nm_grains": 88, "lattice_thermal_diffusivity_mm2_per_s": 2.0, "isochoric_heat_capacity_MJ_per_m3_K": 1.8, "heat_carriers": {"median_free_path_nm": 50, "median_speed_km_per_s": 1.9, "median_lifetime_ps": 25, "percent_of_heat_capacity_that_carries_half_the_heat": 0.98}, "frequency_below_which_heat_is_carried_cm-1": {"50%": 38, "90%": 64}, "percent_of_heat_by_frequency_cm-1": {"0 to 20": 15, "20 to 30": 21, "30 to 40": 17, "40 to 50": 20, "50 to 60": 12, "60 to 70": 8, "70 to 80": 3, "over 80": 4}, "percent_of_heat_by_branch": {"1": 27, "2": 32, "3": 33, "4": 3, "5": 2, "6": 0, "7 to 24": 3}, "modes_that_carry_the_most_heat": [{"branch": 3, "at": "q = (0, 0, 1/11)", "equivalent_wavevectors": 2, "frequency_cm-1": 20, "speed_km_per_s": 3.6, "lifetime_ps": 100, "percent_of_heat": 2.5}, {"branch": 3, "at": "q = (1/9, 1/7, 1/11)", "equivalent_wavevectors": 8, "frequency_cm-1": 33, "speed_km_per_s": 3.4, "lifetime_ps": 35, "percent_of_heat": 2.2}, {"branch": 3, "at": "q = (0, 1/7, 0)", "equivalent_wavevectors": 2, "frequency_cm-1": 21, "speed_km_per_s": 3.6, "lifetime_ps": 83, "percent_of_heat": 2.1}, {"branch": 2, "at": "q = (1/9, 0, 1/11)", "equivalent_wavevectors": 4, "frequency_cm-1": 17, "speed_km_per_s": 2.3, "lifetime_ps": 120, "percent_of_heat": 2.0}, {"branch": 3, "at": "q = (1/9, 0, 1/11)", "equivalent_wavevectors": 4, "frequency_cm-1": 27, "speed_km_per_s": 3.6, "lifetime_ps": 48, "percent_of_heat": 1.9}, {"branch": 3, "at": "q = (1/9, 0, 0)", "equivalent_wavevectors": 2, "frequency_cm-1": 21, "speed_km_per_s": 4.2, "lifetime_ps": 59, "percent_of_heat": 1.6}, {"branch": 1, "at": "q = (1/9, 1/7, 1/11)", "equivalent_wavevectors": 8, "frequency_cm-1": 20, "speed_km_per_s": 2.1, "lifetime_ps": 64, "percent_of_heat": 1.6}, {"branch": 2, "at": "q = (1/9, 1/7, 1/11)", "equivalent_wavevectors": 8, "frequency_cm-1": 21, "speed_km_per_s": 2.2, "lifetime_ps": 57, "percent_of_heat": 1.6}], "heat_capacity_weighted_anharmonic_linewidth_percent_of_frequency": 5.0, "that_linewidth_without_four_phonon_scattering_percent": 2.0, "cubic_forces_at_classical_thermal_displacements_percent_of_harmonic": 28, "four_phonon_percent_of_heat_carrying_phonons_scattering": 21, "tunnelling_percent_of_conductivity": 2}, "ground_state": {"method": "r²SCAN", "program": "dft", "energy_above_hull_meV_per_atom": 5, "magnetic_order": "none"}, "notes_on_the_results": {"notes": ["The conductivity would be 34% higher without four-phonon scattering, and 1% lower in the relaxation-time approximation.", "Our own correction for the longest sound waves, which phono3py's mesh samples poorly, gives 11% of the conductivity.", "The grains' walls are taken to scatter every phonon. The conductivity in grains includes 0.07 W/(m K) of tunnelling, which was calculated again with the walls' scattering added to the modes' widths. The values by axis within one grain include tunnelling.", "By the fitted force constants, the lowest optical mode at Γ is 71 cm⁻¹, with 51% of its kinetic energy on Te and 44% on Cu (29% on Cu2 and 15% on Cu1); and the lowest mode of the waves that double the cell, at q = (0, 0, 1/2), is 38 cm⁻¹, moving the atoms mostly along b, with 56% of its kinetic energy on Te and 31% on Cu (30% on Cu2). Under 40 cm⁻¹ the fit can be off by tens of cm⁻¹, and can hide a weak instability. A mode can be low because its atoms are heavy, so these shares needn't show which atom is held most loosely.", "At 600 K its phonons are strongly damped. Heat then also shifts their frequencies, which is left out, and can change the value by a third or more.", "A separate calculation of its harmonic spectrum, by frozen waves, found no imaginary mode at its own wavevectors."]}, "run_times": {"this_property": ["Drawing of randomly displaced supercells: 2 s on 4 vCPUs (AMD EPYC).", "r²SCAN single point, 54 runs: from 8 s (40 atoms, 2×2×2 k-mesh) to 20 s (40 atoms, 16 k-points) on 16 vCPUs, summing to 12 min.", "r²SCAN single point, 128 runs: from 15 s (24 atoms, 2×2×2 k-mesh) to 41 s (32 atoms, 12 k-points) on 4 vCPUs (AMD EPYC), summing to 61 min.", "r²SCAN DFPT permittivity and Born charges with their ground state (8 atoms, 128 k-points, further k-points of its own for the field's response): 44 s on 16 vCPUs (AMD EPYC).", "phono3py and FourPhonon, phonon Boltzmann transport with three-phonon scattering and randomly sampled four-phonon processes, after a fit of force constants to given forces (8 atoms, 1,386 three-phonon q-points): 3.7 min on 16 vCPUs (AMD EPYC).", "Together these used 8.6 vCPU-hours."]}}